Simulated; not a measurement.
{"material": "amorphous SiO₂/largely crystalline HfO₂ with an oxide layer of 75% Nb and 25% Be", "family": "dipole layers between amorphous silica and largely crystalline hafnia", "design": {"dopant": "Nb", "codopant": "Be", "share": 25}, "added_cations_1e14_per_cm2": {"Be": 1.81, "Nb": 5.44}, "method": "Learned potentials made this structure. NEP89 quenched the two films, and PET-MAD relaxed them, and then, with every mass set to 25 u, melted the middle of the stack at 5000 K, held it at 3200 K for 4.5 ps, cooled it to 1400 K in 9 ps and then to 100 K, and relaxed it. r²SCAN at 500 eV (PAW, Γ point, dipole correction) then relaxed it for up to 12 steps, towards 0.12 eV/Å. Atoms tagged 0 stayed where the potentials put them, and those tagged 2 moved as one body. The undoped stacks' and crystalline oxides' values were calculated beforehand in the DFT code, with the same PAW files. A threshold shift is the vacuum step of a blank, which is the same stack with a layer of HfO₂, less this stack's.", "check_against_measurements": "This method missed its check: for six elements, differences between mean shifts were 0.32 V off, where 0.25 was allowed and predicting no change gives 0.44. That supports a large change's direction, and not its size. The other quantities are unchecked. No measured shift was compared for Be. No measured shift was compared for Nb.", "limits": "There is no silicon channel, gate metal or fixed charge, and the layer was put at the interface by hand. The potentials have no explicit long-range electrostatics. PET-MAD's energies favour large dipoles more than r²SCAN's do, so it probably exaggerates differences between layers. The slab's free faces can set its gap. The melt's height is fixed by an assumed volume for each oxide, which the added thickness mostly repeats.", "note": "This is one small glass. Its step scatters from glass to glass by 0.6 to 1.2 V, depending on the layer, so only the mean of many is a prediction. A state's shares are as the DFT code divides it among the atoms, and another division would give other shares.", "zero_of_the_shifts": "The blank only adds HfO₂ to HfO₂, which should shift nothing, yet its vacuum step lies 0.26 ± 0.05 V from that of the stack with no layer, for an unknown cause. So the zero of these shifts is unsure by about that much, and those from the blank were mostly more negative than the measured ones. This layer's mean shift is negative from the blank and positive from the stack with no layer, so the calculation doesn't show which way it moves a threshold.", "threshold_shift_of_all_cells_V": {"mean": -0.161, "standard_error": 0.064, "cells": 128, "mean_from_the_stack_with_no_layer": 0.104}, "r2SCAN": {"vacuum_step_hafnia_less_silica_eV": -0.603, "slab_gap_eV": 2.939, "highest_filled_state_shares": {"Si": 0.0, "O": 0.94, "Hf": 0.06, "Nb": 0.0, "Be": 0.0}, "lowest_empty_state_shares": {"Si": 0.0, "O": 0.31, "Hf": 0.03, "Nb": 0.65, "Be": 0.0}, "threshold_shift_V": -0.558, "largest_force_left_eV_per_angstrom": 0.071, "dopants": {"Be": {"effective_coordination_number": 2.96, "oxygen_bond_angstrom": 1.545, "share_of_its_oxygens_on_Si": 0.0, "share_of_its_oxygens_on_Hf": 0.83}, "Nb": {"effective_coordination_number": 4.69, "oxygen_bond_angstrom": 1.923, "share_of_its_oxygens_on_Si": 0.32, "share_of_its_oxygens_on_Hf": 0.52}}, "Si_O_Si_bridges": 40, "oxygens_on_one_Si": 17, "O_O_bonds": 0}, "structure_from_the_learned_potentials": {"cell_angstrom": [10.5, 10.5, 30.0], "elements": "Si Si O O Si O Si O Si Si O O O O O O Si O O Si O O Si O O O O O Si O O O O Si O O Si Si O O Si O Si Si O O Si Si O O O O O O Si O O O O O O O Si O O Si O Si Si O O Si O O O O O O Hf O Hf O O O Hf O O O O O O O Hf O O Hf O O O Hf O Hf Hf Hf Hf O Hf O Hf Hf O Hf O O O O O Hf O O Hf Hf O O Hf Hf O O O O O O O O O Hf Hf O O O Hf O Hf Hf O O O O O Nb O O O O Nb O O Nb Nb O Be Nb O O O Be Nb O O", "tags": "0101000011100001110111100100111111100110000111000101011000111001111011102221111221112111112212221111212212212112212121122121211112111222112111121111111111111111111111111", "positions_angstrom": [[4.026, 0.804, 6.452], [2.233, 0.026, 14.22], [7.85, 9.579, 5.606], [8.075, 7.321, 9.974], [6.425, 9.243, 6.364], [7.815, 1.216, 8.82], [9.622, 6.257, 6.282], [5.628, 2.714, 9.1], [5.129, 7.363, 11.352], [2.833, 4.009, 11.958], [6.889, 4.001, 13.065], [0.784, 2.546, 5.761], [5.471, 4.987, 5.813], [0.204, 5.222, 5.581], [9.85, 6.064, 7.9], [5.44, 6.911, 9.83], [7.061, 2.312, 9.746], [2.865, 9.248, 13.415], [6.724, 6.075, 7.874], [6.877, 6.311, 9.467], [0.166, 4.26, 9.978], [3.782, 3.795, 10.656], [9.544, 3.254, 10.505], [9.876, 7.841, 5.934], [8.093, 5.905, 5.772], [3.544, 7.706, 11.048], [2.8, 4.302, 5.701], [1.184, 4.244, 7.774], [7.712, 4.999, 12.075], [6.972, 1.99, 11.366], [1.428, 6.479, 9.46], [2.739, 2.181, 9.132], [8.144, 6.398, 12.738], [4.03, 3.228, 9.166], [7.009, 5.139, 10.617], [3.598, 0.368, 7.986], [8.024, 10.09, 8.73], [2.151, 6.849, 10.878], [6.378, 8.447, 11.664], [4.524, 2.376, 6.296], [1.084, 0.961, 6.065], [5.212, 10.276, 5.98], [9.383, 9.387, 6.176], [7.973, 8.432, 11.204], [5.464, 1.436, 17.326], [1.513, 3.154, 12.418], [1.238, 4.073, 6.162], [2.177, 0.593, 8.774], [4.113, 4.438, 7.953], [2.738, 2.359, 17.127], [6.049, 7.687, 5.965], [2.242, 5.479, 11.698], [2.629, 0.649, 5.584], [8.344, 9.784, 10.282], [7.199, 2.364, 12.988], [6.734, 9.429, 7.966], [9.28, 9.691, 7.781], [1.032, 0.646, 7.652], [6.223, 1.615, 14.027], [10.007, 1.747, 10.907], [1.245, 7.776, 11.906], [10.432, 10.447, 5.483], [4.257, 4.004, 6.396], [8.289, 3.378, 9.512], [3.894, 3.954, 13.191], [2.018, 7.872, 13.382], [9.122, 0.568, 16.071], [0.467, 5.274, 8.794], [9.08, 9.495, 16.516], [9.229, 8.772, 12.212], [0.826, 7.716, 14.457], [6.55, 6.152, 6.279], [5.311, 9.968, 23.705], [7.777, 8.549, 22.362], [2.761, 10.092, 23.818], [0.948, 0.353, 13.177], [7.934, 3.341, 16.052], [10.498, 1.187, 21.866], [9.582, 5.849, 17.574], [10.284, 10.119, 23.861], [9.613, 1.545, 23.508], [0.847, 6.602, 16.904], [0.034, 8.463, 21.793], [8.456, 5.999, 15.83], [9.38, 4.882, 23.375], [5.486, 8.14, 18.492], [1.523, 10.353, 10.071], [9.159, 7.441, 18.793], [0.342, 1.532, 18.082], [0.1, 4.954, 21.766], [2.872, 6.749, 23.746], [7.801, 4.697, 22.191], [5.458, 1.506, 19.315], [0.376, 3.208, 23.655], [8.246, 6.574, 23.836], [6.532, 10.153, 22.135], [1.192, 10.409, 20.093], [6.137, 3.498, 19.584], [5.212, 5.106, 21.67], [4.89, 1.903, 15.484], [5.34, 1.493, 21.899], [3.995, 8.559, 19.749], [4.016, 8.431, 23.256], [1.706, 3.204, 22.129], [7.463, 8.575, 19.209], [2.528, 8.458, 21.842], [1.417, 10.155, 22.212], [3.797, 2.757, 19.667], [4.068, 1.245, 23.509], [9.397, 6.954, 14.231], [7.239, 6.608, 20.369], [9.438, 8.224, 23.413], [0.186, 6.634, 23.717], [5.126, 8.568, 21.51], [2.606, 4.996, 21.902], [3.767, 6.646, 19.927], [5.593, 1.935, 24.517], [2.268, 1.524, 19.041], [5.284, 3.844, 15.519], [8.463, 3.154, 24.217], [6.742, 6.523, 22.319], [7.863, 4.396, 20.044], [7.851, 1.064, 22.787], [1.116, 2.723, 20.202], [4.135, 5.132, 23.41], [4.402, 4.798, 19.554], [5.876, 6.213, 15.233], [9.717, 4.828, 19.34], [0.915, 6.745, 20.147], [3.292, 3.209, 23.58], [9.114, 9.885, 19.813], [0.013, 4.051, 17.029], [2.178, 8.595, 18.538], [5.364, 6.961, 23.693], [2.546, 1.34, 21.988], [1.499, 6.659, 22.148], [9.786, 1.392, 19.878], [6.527, 10.32, 20.063], [5.824, 4.488, 24.197], [8.64, 2.738, 20.832], [0.058, 10.41, 11.485], [2.612, 4.75, 18.432], [0.238, 8.618, 19.439], [6.653, 3.002, 23.277], [3.845, 0.182, 19.368], [3.318, 1.177, 14.48], [7.679, 5.068, 18.029], [8.929, 8.579, 15.208], [3.597, 7.551, 16.653], [1.875, 8.198, 16.674], [0.408, 2.497, 15.156], [2.909, 4.855, 15.518], [9.107, 4.104, 11.847], [7.762, 9.273, 17.427], [10.431, 3.224, 13.582], [1.907, 9.872, 15.692], [8.773, 2.145, 13.408], [6.76, 4.892, 16.37], [4.414, 5.492, 14.207], [5.237, 5.512, 17.749], [4.826, 7.023, 17.515], [1.988, 4.062, 16.879], [3.102, 6.772, 13.86], [10.464, 9.131, 17.364], [8.404, 2.056, 18.388], [0.199, 5.406, 20.274], [9.379, 2.257, 16.833], [5.205, 6.271, 12.548], [10.251, 4.977, 14.067]]}, "structure_after_r2SCAN": {"cell_angstrom": [10.5, 10.5, 30.0], "elements": "Si Si O O Si O Si O Si Si O O O O O O Si O O Si O O Si O O O O O Si O O O O Si O O Si Si O O Si O Si Si O O Si Si O O O O O O Si O O O O O O O Si O O Si O Si Si O O Si O O O O O O Hf O Hf O O O Hf O O O O O O O Hf O O Hf O O O Hf O Hf Hf Hf Hf O Hf O Hf Hf O Hf O O O O O Hf O O Hf Hf O O Hf Hf O O O O O O O O O Hf Hf O O O Hf O Hf Hf O O O O O Nb O O O O Nb O O Nb Nb O Be Nb O O O Be Nb O O", "tags": "0101000011100001110111100100111111100110000111000101011000111001111011102221111221112111112212221111212212212112212121122121211112111222112111121111111111111111111111111", "positions_angstrom": [[4.026, 0.804, 6.452], [1.918, 0.497, 14.021], [7.85, 9.579, 5.606], [7.982, 7.399, 9.9], [6.425, 9.243, 6.364], [7.815, 1.216, 8.82], [9.622, 6.257, 6.282], [5.628, 2.714, 9.1], [4.98, 7.582, 11.183], [2.739, 4.181, 11.885], [6.766, 4.301, 12.968], [0.784, 2.546, 5.761], [5.471, 4.987, 5.813], [0.204, 5.222, 5.581], [9.85, 6.064, 7.9], [5.334, 7.102, 9.679], [7.066, 2.358, 9.711], [2.581, 9.754, 13.181], [6.724, 6.075, 7.874], [6.759, 6.43, 9.411], [0.166, 4.288, 9.982], [3.678, 3.895, 10.596], [9.434, 3.394, 10.439], [9.876, 7.841, 5.934], [8.093, 5.905, 5.772], [3.416, 7.978, 10.853], [2.8, 4.302, 5.701], [1.184, 4.244, 7.774], [7.559, 5.238, 11.929], [6.972, 2.167, 11.351], [1.393, 6.523, 9.41], [2.753, 2.181, 9.12], [7.929, 6.745, 12.432], [4.024, 3.244, 9.161], [6.816, 5.226, 10.501], [3.598, 0.368, 7.986], [8.024, 10.09, 8.73], [2.074, 7.038, 10.798], [6.245, 8.622, 11.526], [4.524, 2.376, 6.296], [1.084, 0.961, 6.065], [5.212, 10.276, 5.98], [9.383, 9.387, 6.176], [7.874, 8.372, 11.252], [4.984, 2.021, 17.099], [1.351, 3.432, 12.33], [1.238, 4.073, 6.162], [2.177, 0.593, 8.774], [4.113, 4.438, 7.953], [2.242, 2.9, 16.949], [6.049, 7.687, 5.965], [2.261, 5.713, 11.682], [2.629, 0.649, 5.584], [8.4, 9.765, 10.286], [7.085, 2.669, 12.947], [6.734, 9.429, 7.966], [9.28, 9.691, 7.781], [1.032, 0.646, 7.652], [6.031, 1.973, 13.938], [9.838, 1.883, 10.837], [1.112, 8.011, 11.735], [10.432, 10.447, 5.483], [4.257, 4.004, 6.396], [8.227, 3.475, 9.39], [3.776, 4.125, 13.133], [1.84, 8.322, 13.204], [8.694, 1.135, 15.801], [0.467, 5.274, 8.794], [8.645, 10.071, 16.262], [9.086, 8.856, 12.295], [0.627, 8.221, 14.259], [6.55, 6.152, 6.279], [4.7, 10.638, 23.448], [7.166, 9.219, 22.105], [2.15, 10.762, 23.561], [0.6, 0.741, 13.04], [7.481, 3.921, 15.831], [9.9, 1.864, 21.618], [9.101, 6.45, 17.346], [9.673, 10.79, 23.604], [9.002, 2.215, 23.251], [0.281, 7.216, 16.567], [-0.572, 9.106, 21.532], [8.047, 6.521, 15.544], [8.769, 5.553, 23.118], [4.977, 8.796, 18.216], [1.447, 10.442, 10.071], [8.639, 8.072, 18.527], [-0.182, 2.148, 17.861], [-0.516, 5.623, 21.516], [2.261, 7.419, 23.488], [7.19, 5.367, 21.934], [4.917, 2.156, 19.086], [-0.235, 3.878, 23.397], [7.634, 7.245, 23.579], [5.921, 10.823, 21.878], [0.601, 11.071, 19.857], [5.596, 4.151, 19.296], [4.612, 5.77, 21.408], [4.576, 2.422, 15.22], [4.729, 2.163, 21.642], [3.477, 9.208, 19.461], [3.405, 9.101, 22.999], [1.095, 3.874, 21.872], [6.951, 9.224, 18.919], [1.918, 9.128, 21.585], [0.806, 10.825, 21.954], [3.245, 3.408, 19.443], [3.457, 1.915, 23.252], [9.206, 7.477, 14.028], [6.691, 7.285, 20.116], [8.827, 8.894, 23.156], [-0.426, 7.305, 23.46], [4.523, 9.227, 21.261], [1.995, 5.666, 21.644], [3.23, 7.29, 19.596], [4.982, 2.605, 24.259], [1.733, 2.163, 18.854], [4.906, 4.379, 15.369], [7.852, 3.825, 23.96], [6.131, 7.193, 22.061], [7.296, 5.07, 19.811], [7.24, 1.735, 22.53], [0.527, 3.394, 19.952], [3.524, 5.802, 23.153], [3.832, 5.437, 19.23], [5.462, 6.738, 14.963], [9.167, 5.432, 19.1], [0.349, 7.36, 19.875], [2.681, 3.879, 23.322], [8.551, 10.521, 19.55], [-0.516, 4.637, 16.788], [1.646, 9.213, 18.345], [4.753, 7.631, 23.435], [1.935, 2.01, 21.73], [0.888, 7.329, 21.89], [9.221, 2.032, 19.638], [5.962, 10.969, 19.801], [5.213, 5.158, 23.939], [8.042, 3.386, 20.565], [-0.121, 10.552, 11.357], [2.086, 5.342, 18.045], [-0.304, 9.248, 19.209], [6.042, 3.672, 23.02], [3.297, 0.831, 19.139], [3.004, 1.643, 14.272], [7.171, 5.751, 17.803], [8.657, 9.076, 15.001], [3.079, 8.109, 16.462], [1.381, 8.778, 16.473], [0.24, 3.061, 15.093], [2.441, 5.27, 15.144], [8.968, 4.369, 11.692], [7.281, 9.852, 17.104], [10.27, 3.674, 13.464], [1.528, 10.414, 15.488], [8.649, 2.55, 13.414], [6.371, 5.483, 16.137], [4.081, 5.851, 14.007], [4.738, 6.14, 17.5], [4.322, 7.631, 17.308], [1.466, 4.537, 16.531], [2.974, 7.318, 13.682], [10.006, 9.77, 17.157], [7.866, 2.602, 18.112], [-0.362, 6.025, 20.027], [8.91, 2.818, 16.616], [4.97, 6.439, 12.324], [10.029, 5.451, 13.837]]}, "run_times": ["melt and quench of 2 cells with the learned potential PET-MAD, 64 runs (169 atoms): 3,645 to 6,798 s each on 4 vCPUs (AMD EPYC).", "r²SCAN relaxation, 128 runs (169 atoms): 113 to 1,267 s each on 16 vCPUs (AMD EPYC, Intel Xeon).", "HSE06 single point, 4 runs (169 atoms): 490 to 841 s each on 16 vCPUs (AMD EPYC, Intel Xeon)."]}